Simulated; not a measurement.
{"formula": "Sc5CoCu4", "space_group": "P4/mmm", "property": "magnetic ground state among collinear orders", "method": {"name": "r²SCAN", "program": "dft", "known_error": "On metals of V to Ni other than oxides and halides in our tests, it told rightly whether a magnet has a net moment or is an antiferromagnet in 82 of 96, made strong magnets' net moments 14% too large on average, and gave moments to 13 of 22 that have no magnetic order. Its competing phases and elements may have used any of our builds. Put on one zero, their energies agreed within 0.13 meV per atom in nine of ten, but about one magnetic run in fifty ended in another state."}, "notes": ["The moments are spins alone, and a site's is that within a sphere whose radius is about 0.4 of its atom's shortest bond.", "A label such as Sc3 counts that element's sites, in the structure's order.", "r²SCAN puts the magnetic metals Cr, Fe and Co too low in energy beside many of their compounds, so one that has been made can seem unstable, most of all where that element is among its competing phases.", "Plain r²SCAN's moments in the antiferromagnetic metals that we tested were about right where the measured ones are large, but 1 to 2 μB too high where those are about 2 μB or less. Plain r²SCAN also gives moments, small or large, to many metals that have no magnetic order."], "caution": "Some of these results are doubtful; see the notes after them.", "structure": {"cell": {"a": 3.212, "c": 16.18}, "sites": [["Sc", "1a", 0, 0, 0], ["Sc", "2g", 0, 0, 0.2015], ["Sc", "2g", 0, 0, 0.4056], ["Co", "1d", 0.5, 0.5, 0.5], ["Cu", "2h", 0.5, 0.5, 0.1002], ["Cu", "2h", 0.5, 0.5, 0.3035]], "relaxed_in": "r²SCAN", "starting_structure": "a calculated one from the Alexandria database"}, "values": {"magnetic_order": "antiferromagnetic", "kind_of_order_is_decided_in_this_method": true, "net_moment_μB_per_formula_unit": 0.0, "site_moments_μB": {"Sc3": [0.18, -0.18], "Co": [1.33, -1.33]}, "list_of_orders": [{"order": "the ground state's order (spins opposed in none of the Co–Co pairs at 3.22 Å and all at 16.14 Å)", "energy_meV_per_magnetic_atom": -4.2}, {"order": "spins opposed in none of the Co–Co pairs at 3.22 Å and half at 16.14 Å", "energy_meV_per_magnetic_atom": -0.9}, {"order": "parallel spins", "energy_meV_per_magnetic_atom": 0}, {"order": "spins opposed in half of the Co–Co pairs at 3.22 Å and all at 16.14 Å", "energy_meV_per_magnetic_atom": 71}, {"order": "spins opposed in all of the Co–Co pairs at 3.22 Å and all at 16.14 Å", "energy_meV_per_magnetic_atom": 165}]}, "ground_state": {"method": "r²SCAN", "program": "dft", "energy_above_hull_meV_per_atom": 1}, "notes_on_the_results": {"notes": ["By their coarse meshes of k-points, the list's energies can be several meV off.", "Spins are parallel out to 16.06 Å, and opposed in all of the Co–Co pairs at 16.18 Å and in none at 16.38 Å. The spins form alternating (001) layers, 16.2 Å apart.", "This is the lowest state found from ten collinear starts. The list's distances and energies, per Co, are from rougher runs with fewer k-points, on the structure relaxed from parallel spins. With the two compared states relaxed and with the full k-points, this state lies 4.8 meV per Co below parallel spins. The list leaves out further states, from +73 up."]}}